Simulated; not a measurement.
{"formula": "CsBa2US5", "space_group": "Immm", "property": "band gap", "method": {"name": "HSE06, without phonons or spin–orbit coupling", "program": "dft", "known_error": "We have no test on such magnets, and in our tests on four magnetic dioxides of actinides HSE06 missed the measured gap by 0.3 eV on average."}, "notes": ["Whether the gap is direct is judged in the zone of the magnetic cell, which is twice as large as the crystal's primitive cell and folds its bands.", "Spin–orbit coupling, which is left out, splits a partly filled f shell, and may change this gap markedly.", "The remaining notes are on the crystal's structure and ground state.", "A partly filled 5f shell has several states in r²SCAN, and a calculation can end in one that is up to 0.1 eV per atom above the lowest, with another gap and another ranking of the magnetic orders.", "The ground state's moments on uranium are the spins alone, without the orbital moments that spin–orbit coupling brings. The real moments on uranium, and their order, may be quite different, or they may vanish.", "r²SCAN puts the filled 5f levels of uranium too high and the empty ones too low, so the real gap may be much wider than r²SCAN's.", "r²SCAN+rVV10 can choose the wrong magnetic order, or give one to a crystal that really has none."], "structure": {"cell": {"a": 5.156, "b": 7.7, "c": 14.677}, "sites": [["Cs", "2a", 0, 0, 0], ["Ba", "4j", 0.5, 0, 0.2865], ["U", "2c", 0.5, 0.5, 0], ["S", "2d", 0.5, 0, 0.5], ["S", "8l", 0, 0.2281, 0.3684]], "relaxed_in": "r²SCAN+rVV10", "starting_structure": "a calculated one from the Alexandria database"}, "values": {"band_gap_eV": 2.21, "gap_type": "indirect", "least_direct_gap_eV": 2.24, "band_gap_with_spin_orbit_eV": null}, "ground_state": {"method": "r²SCAN+rVV10", "program": "dft", "energy_above_hull_meV_per_atom": 0, "band_gap_eV": 1.26, "band_gap_with_spin_orbit_eV": 0.94, "magnetic_order": "antiferromagnetic"}, "notes_on_the_results": {"notes": ["HSE06 with spin–orbit coupling isn't set up here for magnets. The change that the coupling makes in r²SCAN+rVV10 would leave a gap of 1.89 eV, but what it does to this partly filled shell there needn't hold in HSE06."]}, "run_times": {"this_property": ["HSE06 single point with band energies, 2 runs (18 atoms, 18 k-points, bands at 6 k-points, spin-polarised): 7.0 to 9.3 min each on 32 vCPUs (Intel Xeon).", "PBEsol+U single point, 2 runs (18 atoms, 5 k-points, spin-polarised): 8 to 9 s each on 4 vCPUs (AMD EPYC).", "PBEsol+U search for the lowest filling of the orbitals (18 atoms, 5 k-points, spin-polarised, light settings): 24 s on 4 vCPUs (Intel Xeon).", "Together these used 8.8 vCPU-hours."]}}